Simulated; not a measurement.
{"formula": "Ba8IrAu2Zn", "space_group": "P2/m", "property": "Mössbauer parameters", "of": {"nucleus": "197Au"}, "method": {"name": "r²SCAN", "program": "dft", "known_error": "Those of linear gold(I) were 11 to 38% too small, and those of square-planar gold(III) up to 1.9 mm/s off, most of all where the measured one is near zero. These runs use the DFT code's usual PAW data, as the ground state did."}, "notes": ["The hyperfine field rests on the calculated magnetic order, leaves out its orbital and dipolar parts, which can be as large, and isn't given as a value. It has hardly been tested at this nucleus, and may be several times off.", "Spin–orbit coupling is left out, which can move the gradients at and beside Ir and Au. In our tests it moved some heavy elements' by next to nothing, and Bi's in Bi₂Se₃ by over half.", "The gradients are those of the magnetic state, whose order, uneven filling of the orbitals or slight distortion can give a site a gradient or an asymmetry that the structure's symmetry forbids.", "The line was fitted to shifts from −1.47 to +2.45 mm/s, so one outside that range may be further off."], "caution": "The crystal's structure or ground state is in some doubt; see the notes after the results.", "structure": {"cell": {"a": 7.663, "b": 9.728, "c": 7.735, "beta": 90.55}, "sites": [["Ba", "2m", 0.2772, 0, 0.7096], ["Ba", "2n", 0.2968, 0.5, 0.6873], ["Ba", "4o", 0.2008, 0.2265, 0.1872], ["Ir", "1a", 0, 0, 0], ["Au", "2l", 0.5, 0.2452, 0.5], ["Zn", "1b", 0, 0.5, 0]], "relaxed_in": "r²SCAN", "starting_structure": "a calculated one from the Alexandria database"}, "values": {"sites": {"Au": {"isomer_shift_mm_per_s": null, "quadrupole_splitting_mm_per_s": 0.41, "Vzz_1e21_V_per_m2": 3.83, "asymmetry": 0.22, "Vzz_axis": "along b", "contact_hyperfine_field_T": null}}}, "ground_state": {"method": "r²SCAN", "program": "dft", "energy_above_hull_meV_per_atom": 34, "magnetic_order": "antiferromagnetic"}, "notes_on_the_results": {"notes": ["The parameters are for atoms at rest. Velocities are for the γ ray of 77.3 keV. The splitting has the sign of eQVzz, for the ground level's tabulated quadrupole moment Q of +547 mb (Stone, IAEA, INDC(NDS)-0833, 2021).", "At Au the isomer shift comes out as +8.61 mm/s.", "At Au the calculation gives a contact hyperfine field of zero.", "The isomer shift is against a source in Pt, from the density at the nucleus by a straight line that is fitted to the measured shifts of 12 sites. It misses those by nearly a fifth of their range, so the shift isn't given as a value.", "The remaining notes are on the crystal's structure and ground state.", "DFT often gives a metal weak moments that the real one lacks, so this one's may not be real."]}, "run_times": {"this_property": ["r²SCAN single point with electric field gradients (24 atoms, 180 k-points, spin-polarised): 11 min on 16 vCPUs (Intel Xeon).", "r²SCAN single point with electric field gradients on a coarser k-mesh as a check (24 atoms, 80 k-points, spin-polarised): 4.6 min on 16 vCPUs (Intel Xeon).", "Together these used 4.2 vCPU-hours."]}}